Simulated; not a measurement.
{"formula": "Ag6Au5Bi", "space_group": "Cmmm", "property": "Bader charges", "method": {"name": "r²SCAN, with Bader's analysis of the density", "program": "our DFT code", "known_error": "In our tests on over 100 crystals, our DFT code's and VASP's mean charges of an element differed by 0.01 e in the median, and by about 0.3 e at most, in perchlorates, where our DFT code's match a calculation with all the electrons."}, "notes": ["Sites are numbered by element in the order of the structure's list, and are given only where an element's atoms differ by 0.05 e or more.", "A Bader charge is not an oxidation state: in a salt it's usually smaller, and in an alloy it also counts how the atoms share the space.", "Our own script averages the atoms' charges, and gives any maximum of the density on a bond between two like atoms of a non-metal or metalloid to those atoms.", "Electrons between the atoms, as in an electride, count as an atom's unless the density has a maximum there.", "The values leave out spin–orbit coupling."], "structure": {"cell": {"a": 4.12, "b": 12.582, "c": 8.511}, "sites": [["Ag", "4k", 0, 0, 0.2341], ["Ag", "8n", 0, 0.3302, 0.2411], ["Au", "2b", 0.5, 0, 0], ["Au", "4i", 0, 0.1672, 0], ["Au", "4j", 0, 0.1735, 0.5], ["Bi", "2c", 0.5, 0, 0.5]], "relaxed_in": "r²SCAN", "starting_structure": "a calculated one from the Alexandria database"}, "values": {"mean_charges_e": {"Ag": 0.17, "Au": -0.28, "Bi": 0.41}, "charges_of_unlike_sites_e": {"Au1": -0.24, "Au2": -0.23, "Au3": -0.35}, "mean_basin_volumes_Å3": {"Ag": 16.6, "Au": 19.8, "Bi": 22.1}}, "ground_state": {"method": "r²SCAN", "program": "our DFT code", "energy_above_hull_meV_per_atom": 51, "magnetic_order": "none"}, "run_times": {"this_property": ["Our DFT code, r²SCAN single point with Bader charges (12 atoms, 384 k-points): 57 s on 4 vCPUs (AMD EPYC)."]}}